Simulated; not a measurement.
{"formula": "Pd4Sn3Si", "space_group": "Pm", "property": "plasma frequency and Fermi velocity", "method": {"name": "r²SCAN", "program": "The DFT code and BoltzTraP2 26.3.1", "known_error": "In our tests on 28 metals, its plasma frequencies missed the measured ones by 13% in the median and were mostly too high, most of all in the magnets Fe and FeSn, at 1.7 and 2.6 times the measured."}, "notes": ["BoltzTraP2 interpolated the bands from 994 irreducible k-points. The sums over the Fermi surface are at 300 K, without spin–orbit coupling. The plasma frequency is Drude's, unscreened. All electrons are taken to have one mean free path λ, which isn't calculated. Correlations that make electrons heavier are left out."], "structure": {"cell": {"a": 6.157, "b": 3.695, "c": 6.461, "beta": 90.17}, "sites": [["Pd", "1a", 0, 0, 0], ["Pd", "1a", 0.4485, 0, 0.1043], ["Pd", "1b", -0.0026, 0.5, 0.5846], ["Pd", "1b", 0.4684, 0.5, 0.4554], ["Sn", "1a", 0.297, 0, 0.7031], ["Sn", "1a", 0.7865, 0, 0.3648], ["Sn", "1b", 0.6843, 0.5, 0.8756], ["Si", "1b", 0.1747, 0.5, 0.2062]], "relaxed_in": "r²SCAN", "starting_structure": "a calculated one from the Open Quantum Materials Database"}, "values": {"plasma_frequency_eV": 5.04, "rms_fermi_velocity_1e5_m_per_s": 8.32, "resistivity_times_mean_free_path_1e-16_ohm_m2": 16.7, "lowest_plasma_frequency_eV": 4.81, "highest_plasma_frequency_eV": 5.41, "resistivity_times_mean_free_path_along_best_axis_1e-16_ohm_m2": 15.2, "resistivity_times_mean_free_path_along_worst_axis_1e-16_ohm_m2": 19.2}, "ground_state": {"method": "r²SCAN", "program": "dft", "energy_above_hull_meV_per_atom": 35, "magnetic_order": "none"}, "notes_on_the_results": {"notes": ["The plasma frequency is 5.41 eV along b, 4.88 at 11° from the normal to the bc plane and 4.81 at 11° from c, with a root mean square of 5.04. On their own k-mesh, these sums have 0.26 states per eV and atom at the Fermi level.", "The resistivity times λ is 15.2 × 10⁻¹⁶ Ω m² along b, 16.3 along a and 19.2 along c, with a harmonic mean of 16.7."]}, "run_times": {"this_property": ["r²SCAN single point with band energies, 5 runs (8 atoms, 288 k-points): from 14 s (bands at 144 k-points) to 26 s (bands at 994 k-points) on 16 vCPUs (AMD EPYC), summing to 96 s.", "BoltzTraP2, band interpolation and Boltzmann transport, 3 runs (8 atoms, 5 bands): from 8 s (144 irreducible k-points) to 9 s (994 irreducible k-points) on 4 vCPUs (Intel Xeon), summing to 26 s.", "Together these used 27 vCPU-minutes."]}}